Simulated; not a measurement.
{"formula": "C8H6N2O2", "space_group": "P-1", "property": "electric field gradients and quadrupole couplings", "method": {"name": "r²SCAN+rVV10", "program": "dft", "known_error": "In our tests on 74 crystals, 83 quadrupole couplings of various elements lay typically 10% from the measured ones, and within 25% four times in five, though small ones can be far off."}, "notes": ["The gradients are for atoms at rest. Vzz is the tensor's principal value of largest size. A coupling is the size of eQVzz/h, for the isotope's tabulated quadrupole moment Q (Stone, IAEA, INDC(NDS)-0833, 2021). A site's number counts its element's sites in the structure's order.", "Our tests had no ²H, and no ¹⁴N in a molecule. Where water or a CH₃, NH₃ or NH₄ group turns, a measured coupling is an average, and can be far smaller.", "The remaining notes are on the crystal's structure and ground state.", "In a crystal of molecules, the gap in r²SCAN+rVV10 was typically 35 to 45% narrower than by G₀W₀ in our tests."], "values": {"sites": {"C1": {"Vzz_1e21_V_per_m2": -4.09, "asymmetry": 0.22}, "C2": {"Vzz_1e21_V_per_m2": 1.93, "asymmetry": 0.4}, "C3": {"Vzz_1e21_V_per_m2": 3.43, "asymmetry": 0.67}, "C4": {"Vzz_1e21_V_per_m2": 4.05, "asymmetry": 0.26}, "C5": {"Vzz_1e21_V_per_m2": 2.57, "asymmetry": 0.16}, "C6": {"Vzz_1e21_V_per_m2": 1.25, "asymmetry": 0.7}, "C7": {"Vzz_1e21_V_per_m2": 3.26, "asymmetry": 0.16}, "C8": {"Vzz_1e21_V_per_m2": -3.65, "asymmetry": 0.05}, "H1": {"Vzz_1e21_V_per_m2": 2.81, "asymmetry": 0.09, "isotope": "2H", "quadrupole_coupling_size_MHz": 0.194, "highest_NQR_line_MHz": 0.15}, "H2": {"Vzz_1e21_V_per_m2": 2.74, "asymmetry": 0.03, "isotope": "2H", "quadrupole_coupling_size_MHz": 0.19, "highest_NQR_line_MHz": 0.144}, "H3": {"Vzz_1e21_V_per_m2": 2.89, "asymmetry": 0.06, "isotope": "2H", "quadrupole_coupling_size_MHz": 0.2, "highest_NQR_line_MHz": 0.153}, "H4": {"Vzz_1e21_V_per_m2": 2.97, "asymmetry": 0.05, "isotope": "2H", "quadrupole_coupling_size_MHz": 0.205, "highest_NQR_line_MHz": 0.156}, "H5": {"Vzz_1e21_V_per_m2": 3.37, "asymmetry": 0.17, "isotope": "2H", "quadrupole_coupling_size_MHz": 0.233, "highest_NQR_line_MHz": 0.185}, "H6": {"Vzz_1e21_V_per_m2": 3.06, "asymmetry": 0.17, "isotope": "2H", "quadrupole_coupling_size_MHz": 0.211, "highest_NQR_line_MHz": 0.168}, "O1": {"Vzz_1e21_V_per_m2": 13.1, "asymmetry": 0.07, "isotope": "17O", "quadrupole_coupling_size_MHz": 8.12, "highest_NQR_line_MHz": 2.43}, "O2": {"Vzz_1e21_V_per_m2": -13.1, "asymmetry": 0.59, "isotope": "17O", "quadrupole_coupling_size_MHz": 8.12, "highest_NQR_line_MHz": 2.3}, "N1": {"Vzz_1e21_V_per_m2": -7.44, "asymmetry": 0.24, "Vzz_axis": "towards a neighbouring C", "isotope": "14N", "quadrupole_coupling_size_MHz": 3.68, "highest_NQR_line_MHz": 2.98}, "N2": {"Vzz_1e21_V_per_m2": -6.36, "asymmetry": 0.33, "Vzz_axis": "at 87° to the line to its nearest atom, an H", "isotope": "14N", "quadrupole_coupling_size_MHz": 3.14, "highest_NQR_line_MHz": 2.61}}}, "structure": {"cell": {"a": 3.684, "b": 9.792, "c": 10.125, "alpha": 103.92, "beta": 96.42, "gamma": 98.84}, "sites": [["C", "2i", 0.1066, 0.3015, 0.1667], ["C", "2i", 0.2141, 0.1719, 0.127], ["C", "2i", 0.1981, 0.2757, 0.9521], ["C", "2i", 0.2232, 0.3303, 0.8365], ["C", "2i", 0.2708, 0.1546, 0.9891], ["C", "2i", 0.303, 0.2661, 0.7104], ["C", "2i", 0.3541, 0.3561, 0.6114], ["C", "2i", 0.3523, 0.1227, 0.6757], ["H", "2i", 0.0283, 0.3599, 0.2604], ["H", "2i", 0.182, 0.4398, 0.8497], ["H", "2i", 0.2496, 0.0999, 0.191], ["H", "2i", 0.3598, 0.066, 0.9235], ["H", "2i", 0.4923, 0.8042, 0.5343], ["H", "2i", 0.4607, 0.6337, 0.5655], ["O", "2i", 0.098, 0.3661, 0.0638], ["O", "2i", 0.3041, 0.4813, 0.6436], ["N", "2i", 0.3917, 0.0045, 0.6468], ["N", "2i", 0.4596, 0.2974, 0.4919]], "relaxed_in": "r²SCAN+rVV10", "starting_structure": "a measured one from the Crystallography Open Database"}, "ground_state": {"method": "r²SCAN+rVV10", "program": "dft", "energy_above_hull_meV_per_atom": 299, "magnetic_order": "none"}, "notes_on_the_results": {"notes": ["By Löwdin's projections, N1's p orbital along the axis of Vzz holds 1.48 electrons, and the two across it 1.13 each on average; N2's p orbital along the axis of Vzz holds 1.63 electrons, and the two across it 1.30 each on average. These counts move charge from anions to cations, so they compare only between sites with like neighbours, and to about 0.03 electron. In our tests such counts followed large changes of a gradient, but not always those of about 10%.", "The remaining notes are on the crystal's structure and ground state.", "Its volume ends 9% smaller than in the measured structure from which it began. The calculation leaves out thermal and zero-point expansion."]}, "run_times": {"this_property": ["r²SCAN+rVV10 single point with electric field gradients (36 atoms, 128 k-points): 19 s on 16 vCPUs (Intel Xeon).", "r²SCAN+rVV10 single point (36 atoms, 128 k-points): 32 s on 16 vCPUs (Intel Xeon).", "Together these used 14 vCPU-minutes."]}}